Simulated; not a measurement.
{"formula": "Cd4BeSe5", "space_group": "I-4", "property": "lattice thermal conductivity", "of": {"temperature_K": 300}, "method": {"name": "the phonons' Boltzmann equation with three-phonon, four-phonon and isotope scattering, and wave-like tunnelling between branches, on forces from r²SCAN+rVV10", "program": "The DFT code, phono3py 4.13 and FourPhonon 1.3, with our own scripts for the force constants", "known_error": "In our test of r²SCAN near 300 K on 44 crystals that are bonded in three dimensions, it lay typically 13% above single crystals' measured values and 50% above polycrystals', and one in ten was off by a factor of 2."}, "notes": ["Cd and Be are ordered here on sites with like surroundings, over which a real sample may mix them at random. The conductivity is the ordered model's. Scattering by disorder is left out, so the disordered alloy's may be several times lower, above all where it mixes unlike masses.", "The conductivity is a mean over directions, for the perfect lattice as it is at 0 K, whether or not that survives to this temperature.", "The force constants were fitted to the forces in 142 randomly displaced supercells, with Born charges found by perturbation theory with r²SCAN.", "The strongest bonds set the cubic forces' share, which says little of a loosely held atom.", "The carriers' medians are weighted by the heat that each mode carries, and that of the free path needn't be the product of the other two. These medians follow whichever modes still carry the heat, so more scattering can raise them.", "Branches are counted from the lowest at each wavevector.", "The phonons' mesh has 882 wavevectors, and a listed mode's share of the heat is that of all its equivalent wavevectors together. The modes nearest Γ also stand for the longer waves that the mesh misses, so their shares, and those of the lowest frequencies, depend on the mesh. The four-phonon rates are sampled at random, so the lifetime and share of a mode that is scattered mostly that way can be far off.", "Tunnelling between branches is in the conductivity, and is left out of the shares of the heat and of the medians.", "The grains' walls are taken to scatter every phonon. The values by axis within one grain have the bulk crystal's tunnelling.", "An element's sites are numbered in the order in which the structure lists them.", "Wavevectors q are in the reciprocal axes of the conventional cell.", "The remaining notes are on the crystal's structure and ground state.", "The gap in r²SCAN+rVV10 is typically 20 to 30% too narrow, by our tests."], "values": {"conductivity_W_per_m_K": 3.9, "conductivity_by_axis_W_per_m_K": {"a": 4.2, "b": 4.2, "c": 3.4}, "isotopically_pure_conductivity_W_per_m_K": 4.0, "conductivity_in_100_nm_grains_W_per_m_K": 1.7, "conductivity_by_axis_within_one_100_nm_grain_W_per_m_K": {"a": 1.8, "b": 1.8, "c": 1.6}, "frequency_below_which_heat_is_carried_in_100_nm_grains_cm-1": {"50%": 32, "90%": 89}, "percent_of_heat_by_the_lowest_three_branches_in_100_nm_grains": 71, "lattice_thermal_diffusivity_mm2_per_s": 2.6, "isochoric_heat_capacity_MJ_per_m3_K": 1.51, "heat_carriers": {"median_free_path_nm": 170, "median_speed_km_per_s": 2.0, "median_lifetime_ps": 70, "percent_of_heat_capacity_that_carries_half_the_heat": 0.32}, "frequency_below_which_heat_is_carried_cm-1": {"50%": 23, "90%": 51}, "percent_of_heat_by_frequency_cm-1": {"0 to 10": 5, "10 to 20": 35, "20 to 30": 25, "30 to 40": 20, "40 to 50": 5, "50 to 60": 2, "60 to 70": 2, "70 to 80": 1, "80 to 90": 1, "over 90": 4}, "percent_of_heat_by_branch": {"1": 31, "2": 30, "3": 26, "4": 2, "5": 1, "6": 1, "7 to 30": 9}, "modes_that_carry_the_most_heat": [{"branch": 3, "at": "q = (1/7, 0, 0)", "equivalent_wavevectors": 4, "frequency_cm-1": 19, "speed_km_per_s": 3.8, "lifetime_ps": 200, "percent_of_heat": 9.2}, {"branch": 3, "at": "q = (1/7, 0, 1/9)", "equivalent_wavevectors": 8, "frequency_cm-1": 32, "speed_km_per_s": 3.8, "lifetime_ps": 60, "percent_of_heat": 5.6}, {"branch": 1, "at": "q = (1/7, 0, 0)", "equivalent_wavevectors": 4, "frequency_cm-1": 10, "speed_km_per_s": 2.4, "lifetime_ps": 260, "percent_of_heat": 4.7}, {"branch": 2, "at": "q = (1/7, 0, 1/9)", "equivalent_wavevectors": 8, "frequency_cm-1": 17, "speed_km_per_s": 2.6, "lifetime_ps": 110, "percent_of_heat": 4.6}, {"branch": 2, "at": "q = (1/7, 1/7, 1/9)", "equivalent_wavevectors": 8, "frequency_cm-1": 19, "speed_km_per_s": 2.4, "lifetime_ps": 110, "percent_of_heat": 3.7}, {"branch": 3, "at": "q = (0, 0, 1/9)", "equivalent_wavevectors": 2, "frequency_cm-1": 23, "speed_km_per_s": 3.7, "lifetime_ps": 120, "percent_of_heat": 3.4}, {"branch": 2, "at": "q = (1/7, 0, 0)", "equivalent_wavevectors": 4, "frequency_cm-1": 11, "speed_km_per_s": 2.3, "lifetime_ps": 200, "percent_of_heat": 3.3}, {"branch": 3, "at": "q = (1/7, 1/7, 0)", "equivalent_wavevectors": 4, "frequency_cm-1": 28, "speed_km_per_s": 3.7, "lifetime_ps": 72, "percent_of_heat": 2.8}], "heat_capacity_weighted_anharmonic_linewidth_percent_of_frequency": 1.4, "cubic_forces_at_classical_thermal_displacements_percent_of_harmonic": 23, "four_phonon_percent_of_heat_carrying_phonons_scattering": 17, "tunnelling_percent_of_conductivity": 3}, "structure": {"cell": {"a": 9.291, "c": 5.929}, "sites": [["Cd", "8g", 0.1036, 0.2903, 0.4995], ["Be", "2a", 0, 0, 0], ["Se", "2c", 0, 0.5, 0.25], ["Se", "8g", 0.085, 0.8198, 0.7844]], "relaxed_in": "r²SCAN+rVV10", "starting_structure": "a calculated one, made by putting other elements into a structure from the Materials Project or the Crystallography Open Database and relaxing it with the learned potential PET-OMat"}, "ground_state": {"method": "r²SCAN+rVV10", "program": "dft", "energy_above_hull_meV_per_atom": 15, "magnetic_order": "none"}, "notes_on_the_results": {"notes": ["The conductivity would be 28% higher without four-phonon scattering, and unchanged in the relaxation-time approximation.", "Our own correction for the longest sound waves, which phono3py's mesh samples poorly, gives 18% of the conductivity.", "Tunnelling isn't calculated again for the mean values without four-phonon scattering, with one isotope of each element and in grains, but is held at 0.10 W/(m K).", "By the fitted force constants, the lowest optical mode at Γ is 51 cm⁻¹, moving the atoms mostly perpendicular to c, with 72% of its kinetic energy on Cd and 28% on Se (28% on Se2); and the lowest mode of the waves that double the cell, at q = (1/2, 0, 1/2), is 35 cm⁻¹, with 64% of its kinetic energy on Cd and 36% on Se (23% on Se2 and 12% on Se1). Under 40 cm⁻¹ the fit can be off by tens of cm⁻¹, and can hide a weak instability.", "A separate calculation of its harmonic spectrum, by frozen waves, found no imaginary mode at its own wavevectors."]}, "run_times": {"this_property": ["Drawing of randomly displaced supercells: 1 s on 4 vCPUs (Intel Xeon).", "r²SCAN+rVV10 single point, 146 runs: from 9 s (30 atoms, 2×2×2 k-mesh) to 51 s (50 atoms, 18 k-points) on 16 vCPUs (AMD EPYC), summing to 46 min.", "r²SCAN DFPT permittivity and Born charges with their ground state (10 atoms, 96 k-points, 8×8×8 k-mesh for the density and further k-points of its own for the field's response): 92 s on 16 vCPUs (AMD EPYC).", "phono3py and FourPhonon, phonon Boltzmann transport with three-phonon scattering and randomly sampled four-phonon processes, after a fit of force constants to given forces (10 atoms, 882 three-phonon q-points): 3.1 min on 16 vCPUs (Intel Xeon).", "Together these used 13 vCPU-hours."]}}